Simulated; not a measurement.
{"material": "amorphous Hf₄₀Si₃₄Al₂₆ oxide", "nominal_atomic_percent": {"Al": 9.06, "Hf": 13.94, "O": 65.16, "Si": 11.85}, "how_its_cells_were_made": "The learned potential PET-MAD-S 1.6 cooled 6 melts of about 100 atoms (starting temperature 3900 to 4400 K) at 85 to 98 K/ps, with its pressure corrected to DFT's, to 45% of their starting temperature, and then to 300 K in a few ps. VASP, in r²SCAN+rVV10 without spin, then relaxed each glass's atoms and volume at 0 K. Springs kept the hot anions from pairing. So fast a quench leaves more disorder than a real glass has, and the composition may really crystallise or unmix.", "cell": "Number 6 of 6. One cell's values scatter about the glass's.", "atoms_in_the_cell": {"Al": 8, "Hf": 14, "O": 64, "Si": 12}, "structure": {"method": "A learned potential's quench, last relaxed in r²SCAN+rVV10 by our DFT code.", "cubic_cell_side_angstrom": 10.652, "positions_angstrom": {"Al": [[0.87, 5.48, 7.77], [8.97, 0.99, 0.11], [3.9, 8.87, 9.48], [3.34, 3.11, 7.59], [2.77, 3.41, 10.48], [1.92, 0.76, 8.8], [10.51, 0.48, 2.81], [1.01, 9.0, 4.67]], "Hf": [[6.79, 9.8, 6.32], [5.83, 4.35, 9.71], [2.19, 9.58, 1.39], [10.17, 0.23, 6.39], [0.79, 8.63, 9.25], [7.03, 6.74, 4.62], [7.66, 0.04, 3.43], [5.34, 2.64, 4.7], [10.11, 7.82, 2.31], [4.59, 9.42, 4.14], [7.73, 1.92, 7.56], [3.64, 5.48, 5.84], [7.21, 6.45, 1.16], [8.78, 3.24, 4.66]], "O": [[2.31, 10.27, 10.13], [4.49, 3.55, 6.34], [7.78, 10.3, 10.12], [7.89, 5.03, 4.71], [5.1, 9.93, 10.16], [2.8, 9.24, 8.07], [9.27, 9.62, 2.77], [1.66, 3.32, 2.9], [2.17, 5.41, 4.52], [5.81, 0.49, 4.6], [6.88, 8.14, 0.31], [1.47, 2.38, 9.69], [10.41, 6.09, 6.58], [6.76, 2.8, 3.2], [1.76, 0.76, 2.39], [0.39, 0.05, 4.58], [8.85, 4.0, 2.36], [9.51, 2.11, 6.4], [4.66, 4.65, 4.07], [0.35, 5.5, 2.49], [2.92, 7.11, 6.63], [9.46, 8.38, 9.15], [10.54, 7.5, 4.34], [8.53, 10.42, 7.72], [8.22, 7.14, 2.81], [1.2, 8.83, 2.93], [6.78, 5.9, 8.92], [7.76, 1.87, 0.96], [9.24, 6.12, 0.75], [4.97, 5.88, 0.21], [6.22, 0.7, 7.33], [7.11, 2.72, 5.82], [5.98, 6.27, 2.7], [8.34, 7.68, 5.85], [3.1, 7.85, 0.1], [7.02, 8.48, 8.07], [6.85, 4.31, 0.85], [10.58, 4.0, 4.67], [10.47, 3.71, 0.42], [0.53, 8.42, 0.61], [2.37, 4.59, 7.25], [2.8, 1.5, 7.55], [0.11, 8.77, 6.36], [6.51, 10.3, 1.83], [4.05, 3.48, 9.22], [0.48, 10.61, 8.2], [3.89, 9.39, 2.36], [2.69, 9.28, 5.24], [10.57, 4.2, 8.49], [10.31, 0.55, 1.04], [9.12, 1.54, 3.43], [3.39, 2.51, 1.16], [6.98, 3.07, 8.89], [3.3, 6.23, 2.14], [3.74, 1.89, 3.75], [2.43, 5.11, 10.65], [6.56, 8.86, 4.28], [9.44, 1.95, 9.34], [8.39, 10.48, 5.32], [4.84, 9.1, 6.31], [5.87, 6.48, 6.49], [1.18, 6.87, 8.77], [4.72, 7.55, 8.64], [4.42, 7.18, 4.36]], "Si": [[6.08, 7.05, 8.01], [6.41, 9.69, 0.38], [2.68, 2.11, 2.56], [10.6, 3.08, 9.57], [3.42, 6.27, 0.5], [3.31, 8.64, 6.65], [7.51, 3.17, 1.82], [9.94, 7.4, 5.87], [1.07, 4.58, 3.73], [4.47, 6.03, 3.21], [9.94, 4.82, 1.43], [8.24, 9.29, 8.85]]}}, "density": {"method": "The volume that VASP's r²SCAN+rVV10 gave after the learned potential's quench.", "known_error": "It was 4% from the measured density (root mean square) in 45 oxide glasses and dense films.", "g_per_cm3": 5.6}, "thermal_conductivity": {"method": "Calculated by the harmonic theory of Allen and Feldman, in r²SCAN+rVV10 without spin, by our plane-wave PAW DFT code. That relaxed the cell's atoms again at its volume, to 0.003 eV/Å, and found its force constants by perturbation theory, at 500 eV and Γ. They were interpolated to 4×4×4 wavevectors, with the long-ranged forces of the Born charges. A mode's diffusivity sums its couplings to the others by the heat flux, and we gave that sum's delta function a Gaussian's standard deviation of 1.3 meV, which is four spacings of the lower half of the modes. The modes have Bose–Einstein statistics, and the structure is frozen at every temperature. Anharmonicity, the long free paths of sound waves, any electrons' heat and a film's interfaces are left out.", "known_error": "It usually reads low, and it failed its check on films. For about 55 bulk oxide glasses at room temperature, it gave a median 0.8 of the measured value, and 0.65 to 1.1 for eight in ten. About a quarter of those were measured as diffusivities, which we multiplied by our own heat capacities. For 19 oxide and nitride films the median was 0.8 too, but that range was 0.5 to 1.6, and it predicted the changes between one laboratory's films no better than assuming none. In–Zn and In–Ga–Zn oxides read 0.45 to 0.75, and no oxide of Hf or Zr could be checked. Other temperatures are nearly unchecked, and the cold values can be much lower still, as Si₃N₄'s was at 100 K.", "at_300_k_w_per_m_k": 0.73, "along_x_y_and_z_at_300_k_w_per_m_k": [0.718, 0.732, 0.741], "by_temperature_w_per_m_k": {"100 K": 0.351, "150 K": 0.493, "200 K": 0.598, "250 K": 0.674, "300 K": 0.73, "400 K": 0.805, "500 K": 0.85, "600 K": 0.879}}, "dielectric_response": {"method": "Perturbation theory in r²SCAN+rVV10 by our DFT code, on a shifted 2×2×2 mesh, with the ions' part from the harmonic modes at Γ. One soft mode can dominate that part in a cell.", "known_error": "These weren't themselves checked against measurements. In 356 oxide cells both constants were a median 2% above those of a method in VASP, whose static constant erred by about 25% against measured oxides. That one was 1.6 to 1.8 times too high for five of nine films with much La or Zr, and only 0.4 to 0.6 of the four highest measured constants, those of Nb₂O₅, SrTa₂O₆, LaLuO₃ and a bismuth borate.", "electronic_dielectric_constant": 3.25, "static_dielectric_constant": 11.7, "mean_born_charges_e": {"Al": 2.91, "Hf": 4.7, "O": -2.04, "Si": 3.45}}, "run_times": ["r²SCAN+rVV10 relaxation, perturbation theory with a field and Allen–Feldman sums in our DFT code (98 atoms): 539 s on 16 vCPUs (AMD EPYC)."]}